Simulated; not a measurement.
{"formula": "Nb2Fe2BiSb", "space_group": "Pm", "property": "refractive index and optical absorption", "method": {"name": "r²SCAN by independent particles, moved to HSE06's gap, without excitons, local fields, phonons or spin–orbit coupling", "program": "dft", "known_error": "In our tests on 54 crystals with direct gaps over 1.2 eV, it missed the refractive index measured below the gap by 3% on average, while Abbe numbers were about a quarter too high, and absorption near the edge was often only half the measured."}, "notes": ["If p, d or f levels of Bi and Sb form a band edge, spin–orbit coupling mixes them, which can brighten a weak or forbidden transition, though not one that parity forbids.", "The onsets share the error of HSE06's gap. In our tests on eight compounds of Cr, Fe, Co or Ni without moments, HSE06's gap was always wider than the measured one, by 0.5 to 2.3 eV, about as much as it lay above plain r²SCAN's.", "Coordinates of k are in the reciprocal axes of the conventional cell.", "The remaining notes are on the crystal's structure and ground state.", "r²SCAN puts the magnetic metals Cr, Fe and Co too low in energy beside many of their compounds, so one that has been made can seem unstable, most of all where that element is among its competing phases."], "caution": "Some of these results are doubtful; see the notes after them.", "structure": {"cell": {"a": 10.367, "b": 4.228, "c": 10.384, "beta": 109.52}, "sites": [["Nb", "1a", 0, 0, 0], ["Nb", "1a", 0.2452, 0, 0.7509], ["Nb", "1a", 0.4967, 0, 0.5037], ["Nb", "1a", 0.7462, 0, 0.2579], ["Nb", "1b", 0.1218, 0.5, 0.384], ["Nb", "1b", 0.3713, 0.5, 0.1277], ["Nb", "1b", 0.6201, 0.5, 0.876], ["Nb", "1b", 0.8742, 0.5, 0.6261], ["Fe", "1a", 0.0009, 0, 0.7515], ["Fe", "1a", 0.2442, 0, 0.5066], ["Fe", "1a", 0.5013, 0, 0.2576], ["Fe", "1a", 0.7464, 0, 0.0021], ["Fe", "1b", 0.124, 0.5, 0.1226], ["Fe", "1b", 0.3686, 0.5, 0.8741], ["Fe", "1b", 0.6169, 0.5, 0.624], ["Fe", "1b", 0.8726, 0.5, 0.3848], ["Bi", "1a", 0.2465, 0, 0.2547], ["Bi", "1a", 0.4966, 0, 0.0032], ["Bi", "1a", 0.7477, 0, 0.752], ["Bi", "1b", 0.8732, 0.5, 0.1294], ["Sb", "1a", 0.9965, 0, 0.5037], ["Sb", "1b", 0.1227, 0.5, 0.876], ["Sb", "1b", 0.3714, 0.5, 0.6283], ["Sb", "1b", 0.6211, 0.5, 0.3794]], "relaxed_in": "r²SCAN", "starting_structure": "a calculated one from the Open Quantum Materials Database"}, "values": {"refractive_index_at_long_wavelengths": 4.44, "electronic_permittivity": 19.7, "refractive_index_at_589_nm": 6.29, "refractive_index_at_589_nm_by_polarisation": {"at 37° from a": 6.28, "along b": 6.29, "at 18° from c": 6.32}, "birefringence_at_long_wavelengths": 0.002, "birefringence_at_589_nm": 0.036, "abbe_number": null, "onset_of_direct_absorption_at_1_per_μm_eV": 2.06, "onset_above_band_gap_eV": 0.76, "onset_of_direct_absorption_at_10_per_μm_eV": 2.28, "direct_absorption_at_589_nm_per_μm": 1.9, "efficiency_of_an_ideal_solar_cell_0.5_μm_thick_by_direct_absorption_percent": 12.8}, "ground_state": {"method": "r²SCAN", "program": "dft", "energy_above_hull_meV_per_atom": 141, "magnetic_order": "none"}, "notes_on_the_results": {"notes": ["Every transition is moved up by 0.58 eV, which makes the least direct gap 1.63 eV, as in HSE06. The band gap in HSE06 is 1.30 eV, and without phonons nothing is absorbed between the two.", "The transition across r²SCAN's least direct gap, at a point near k = (0.09, 0.5, −0.09), is forbidden or nearly so: its Kane energy 2|p|²/m is under 0.01 eV. The first transition at that point whose mean Kane energy is 1 eV or more lies 0.48 eV higher.", "Direct absorption that is under 1 per μm, but can still matter in a thick piece, begins at the least direct gap of 1.63 eV.", "The polarisations' onsets lie close together: their spread, from where one reaches 1 per μm to where all do, is 0.01 eV.", "Up to 9 eV, the mean ε₂, smoothed by 0.1 eV, has peaks of 49 at 2.5 eV and 6.5 at 8.2 eV.", "Light of 589 nm lies above the direct gap, so the index there is the real part of a complex one, which we haven't tested and which can change fast with the wavelength. The mean index rises by 0.4381 from 656 to 486 nm, for an Abbe number of 12.1, which doesn't count, since the crystal absorbs at or near those wavelengths.", "Sunlight (AM1.5G) offers 35.7 mA/cm² above the band gap of 1.30 eV, of which a film 500 nm thick on a mirror, with no reflection at its front, absorbs 14.2 by direct transitions. With only the radiative loss of a perfect absorber with that gap, a film's efficiency would be 12.8%. With so indirect a gap a real film also absorbs with a phonon's help, as silicon does, and could be far more efficient.", "The remaining notes are on the crystal's structure and ground state.", "Without spin–orbit coupling, a narrow gap in r²SCAN of a compound of Sb, Te, Hg or Tl can be too wide as well as too narrow."]}, "run_times": {"this_property": ["HSE06 single point with band energies (24 atoms, 48 k-points, bands at 6 k-points): 2.1 min on 32 vCPUs (Intel Xeon).", "r²SCAN single point with independent-particle optics (24 atoms, 84 k-points, 42-point k-mesh for the optics, 341 bands, k·p interpolation between the k-points): 75 s on 16 vCPUs (AMD EPYC).", "r²SCAN single point with independent-particle optics (24 atoms, 84 k-points, 1 k-point for the optics, 113 empty bands): 57 s on 16 vCPUs (AMD EPYC).", "Together these used 1.7 vCPU-hours."]}}